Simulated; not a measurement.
{"formula": "LiMn3Cl8", "space_group": "C2/m", "property": "Bader charges", "method": {"name": "r²SCAN+U+rVV10 (U = 1.7 eV on Mn), with Bader's analysis of the density", "program": "our DFT code", "known_error": "In our tests on over 100 crystals, our DFT code's and VASP's mean charges of an element differed by 0.01 e in the median, and by about 0.3 e at most, in perchlorates, where our DFT code's match a calculation with all the electrons."}, "notes": ["Sites are numbered by element in the order of the structure's list, and are given only where an element's atoms differ by 0.05 e or more.", "A Bader charge is not an oxidation state: in a salt it's usually smaller, and in an alloy it also counts how the atoms share the space.", "Our own script averages the atoms' charges, and gives any maximum of the density on a bond between two like atoms of a non-metal or metalloid to those atoms.", "Electrons between the atoms, as in an electride, count as an atom's unless the density has a maximum there.", "The remaining notes are on the crystal's structure and ground state.", "r²SCAN+U+rVV10 can choose the wrong magnetic order, or give one to a crystal that really has none."], "caution": "The crystal's structure or ground state is in some doubt; see the notes after the results.", "structure": {"cell": {"a": 12.719, "b": 7.19, "c": 7.03, "beta": 124.9}, "sites": [["Li", "2a", 0, 0, 0], ["Mn", "2b", 0, 0.5, 0], ["Mn", "4e", 0.25, 0.25, 0], ["Cl", "4i", 0.2418, 0, 0.2315], ["Cl", "4i", 0.2482, 0, 0.7472], ["Cl", "8j", 0.0031, 0.2673, 0.7664]], "relaxed_in": "r²SCAN+U+rVV10 (U = 1.7 eV on Mn)", "starting_structure": "a calculated one from the Alexandria database"}, "values": {"mean_charges_e": {"Li": 0.91, "Mn": 1.5, "Cl": -0.68}, "charges_of_unlike_sites_e": {"Mn1": 1.58, "Mn2": 1.47, "Cl1": -0.72, "Cl2": -0.7, "Cl3": -0.65}, "mean_basin_volumes_Å3": {"Li": 3.5, "Mn": 10.6, "Cl": 28.5}}, "ground_state": {"method": "r²SCAN+U+rVV10", "program": "our DFT code", "energy_above_hull_meV_per_atom": 11, "magnetic_order": "ferromagnetic", "kind_of_order_is_decided_in_this_method": false}, "notes_on_the_results": {"notes": ["The remaining notes are on the crystal's structure and ground state.", "The magnetic order is undecided, since the lowest states are too close to rank with confidence.", "The ground state's Fermi level lies about 0.4 eV below a gap of about 2.6 eV, with 1 hole between them for every 12 atoms.", "The crystal comes out as a metal with its U, which suits insulators: a U favours moments, and an order of charges or orbitals that would open a gap can be missed."]}, "run_times": {"this_property": ["Our DFT code, r²SCAN+U+rVV10 single point with Bader charges (12 atoms, 384 k-points, spin-polarised): 66 s on 16 vCPUs (Intel Xeon)."]}}